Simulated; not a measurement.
{"material": "amorphous SiO₂/largely crystalline HfO₂ with an oxide layer of 75% Mg and 25% Y", "family": "dipole layers between amorphous silica and largely crystalline hafnia", "design": {"dopant": "Mg", "codopant": "Y", "share": 25}, "added_cations_1e14_per_cm2": {"Mg": 5.44, "Y": 1.81}, "method": "Learned potentials made this structure. NEP89 quenched the two films, and PET-MAD relaxed them, and then, with every mass set to 25 u, melted the middle of the stack at 5000 K, held it at 3200 K for 4.5 ps, cooled it to 1400 K in 9 ps and then to 100 K, and relaxed it. r²SCAN at 500 eV (PAW, Γ point, dipole correction) then relaxed it for up to 12 steps, towards 0.12 eV/Å. Atoms tagged 0 stayed where the potentials put them, and those tagged 2 moved as one body. The undoped stacks' and crystalline oxides' values were calculated beforehand in the DFT code, with the same PAW files. A threshold shift is the vacuum step of a blank, which is the same stack with a layer of HfO₂, less this stack's.", "check_against_measurements": "This method missed its check: for six elements, differences between mean shifts were 0.32 V off, where 0.25 was allowed and predicting no change gives 0.44. That supports a large change's direction, and not its size. The other quantities are unchecked. Measured with Y alone, in other stacks: −0.14 V for 0.1 nm of its oxide, and −0.22 V for 0.7 nm (Zheng et al., IEEE Transactions on Electron Devices, 2022).", "limits": "There is no silicon channel, gate metal or fixed charge, and the layer was put at the interface by hand. The potentials have no explicit long-range electrostatics. PET-MAD's energies favour large dipoles more than r²SCAN's do, so it probably exaggerates differences between layers. The slab's free faces can set its gap. The melt's height is fixed by an assumed volume for each oxide, which the added thickness mostly repeats.", "note": "This is one small glass. Its step scatters from glass to glass by 0.6 to 1.2 V, depending on the layer, so only the mean of many is a prediction. A state's shares are as the DFT code divides it among the atoms, and another division would give other shares.", "zero_of_the_shifts": "The blank only adds HfO₂ to HfO₂, which should shift nothing, yet its vacuum step lies 0.26 ± 0.05 V from that of the stack with no layer, for an unknown cause. So the zero of these shifts is unsure by about that much, and those from the blank were mostly more negative than the measured ones.", "threshold_shift_of_all_cells_V": {"mean": -0.3, "standard_error": 0.068, "cells": 128, "mean_from_the_stack_with_no_layer": -0.035}, "r2SCAN": {"vacuum_step_hafnia_less_silica_eV": -2.121, "slab_gap_eV": 3.958, "highest_filled_state_shares": {"O": 0.95, "Si": 0.03, "Hf": 0.0, "Mg": 0.02, "Y": 0.0}, "lowest_empty_state_shares": {"O": 0.4, "Si": 0.0, "Hf": 0.6, "Mg": 0.0, "Y": 0.0}, "threshold_shift_V": 0.495, "largest_force_left_eV_per_angstrom": 0.129, "dopants": {"Mg": {"effective_coordination_number": 4.08, "oxygen_bond_angstrom": 2.001, "share_of_its_oxygens_on_Si": 0.67, "share_of_its_oxygens_on_Hf": 0.39}, "Y": {"effective_coordination_number": 5.14, "oxygen_bond_angstrom": 2.244, "share_of_its_oxygens_on_Si": 0.18, "share_of_its_oxygens_on_Hf": 0.82}}, "Si_O_Si_bridges": 42, "oxygens_on_one_Si": 13, "O_O_bonds": 0}, "structure_from_the_learned_potentials": {"cell_angstrom": [10.5, 10.5, 28.0], "elements": "O Si O O O O O O O O O O O Si Si Si O O Si Si O O O O Si Si O Si Si O Si O Si O O O O Si O Si Si O O O Si O O O O O Si O O O O O O O Si O Si O Si O O Si Si Si Si O O O O Hf O O O Hf O O O Hf O O Hf O O Hf Hf O O Hf O O O O Hf O O O O Hf Hf O Hf O Hf Hf O Hf O O O Hf O O Hf O O Hf O O O Hf Hf O Hf O O O O Hf Hf O O Hf O O O O O Hf O O O Mg O O Mg O Y O Mg O Mg O O Mg Mg O Y", "tags": "10011000111011110011001000001110011011000111110101101001111000011100110012112122211122112221111112212122222121121222112122112111221221122111222111111111111111111", "positions_angstrom": [[5.931, 8.496, 12.678], [8.002, 7.991, 6.054], [7.133, 3.147, 7.425], [7.956, 6.52, 9.435], [2.78, 6.435, 11.127], [8.863, 3.274, 5.517], [6.727, 7.056, 5.667], [1.797, 2.548, 8.504], [8.934, 8.079, 12.629], [4.995, 5.046, 12.952], [3.857, 4.26, 10.485], [3.029, 1.208, 6.59], [0.697, 7.96, 11.305], [5.676, 9.959, 12.166], [0.583, 3.467, 11.421], [1.935, 0.142, 15.727], [7.755, 9.486, 5.392], [6.931, 1.698, 5.168], [5.178, 4.388, 11.447], [2.299, 8.125, 11.395], [6.109, 5.636, 7.8], [7.339, 0.576, 7.528], [10.101, 2.804, 10.342], [2.779, 5.827, 8.406], [5.842, 5.8, 6.213], [6.678, 1.872, 8.295], [9.803, 2.257, 7.973], [6.895, 0.259, 5.97], [4.436, 8.948, 9.531], [2.267, 4.514, 13.838], [0.67, 4.532, 14.186], [10.271, 7.116, 8.185], [10.006, 3.238, 6.654], [10.17, 10.348, 11.981], [4.751, 0.178, 13.389], [5.298, 10.439, 5.972], [6.124, 5.338, 10.538], [7.061, 2.004, 11.427], [10.113, 4.796, 7.1], [2.876, 5.554, 6.806], [8.895, 7.682, 8.843], [7.203, 2.002, 9.799], [8.202, 2.621, 12.35], [4.978, 9.951, 10.683], [9.799, 8.765, 11.527], [1.414, 2.086, 11.963], [8.03, 8.326, 7.639], [1.348, 4.509, 10.455], [1.516, 6.285, 6.221], [2.899, 7.949, 12.942], [1.043, 0.514, 11.392], [4.183, 9.732, 8.137], [6.917, 0.474, 11.948], [0.881, 2.665, 6.005], [4.234, 6.1, 6.082], [9.153, 8.769, 10.007], [7.198, 6.493, 14.928], [2.972, 8.479, 9.945], [2.691, 5.29, 9.99], [3.01, 3.944, 6.612], [10.464, 6.344, 6.761], [6.355, 4.455, 5.398], [4.367, 0.51, 7.175], [10.449, 4.141, 12.738], [0.794, 0.61, 9.776], [6.36, 6.315, 9.266], [2.219, 2.569, 6.924], [7.271, 3.165, 5.812], [0.371, 2.03, 9.133], [5.46, 7.672, 9.352], [9.401, 7.14, 5.755], [5.075, 1.674, 8.078], [7.316, 9.924, 18.933], [9.129, 10.074, 22.404], [1.85, 1.315, 16.902], [0.429, 1.982, 19.084], [5.629, 8.611, 21.011], [9.138, 5.781, 18.75], [2.129, 0.834, 20.824], [2.13, 3.359, 21.012], [7.38, 0.868, 22.78], [5.299, 0.687, 15.341], [3.923, 4.722, 18.848], [9.105, 9.61, 17.207], [7.378, 7.492, 21.3], [3.878, 6.118, 22.772], [3.402, 9.851, 15.786], [4.003, 3.234, 17.298], [2.13, 10.076, 22.405], [3.88, 8.926, 22.832], [9.127, 0.828, 20.821], [5.697, 0.53, 18.719], [7.399, 1.943, 19.12], [9.114, 1.891, 17.11], [5.742, 1.859, 17.18], [5.411, 7.148, 17.149], [7.426, 3.224, 17.316], [3.88, 0.868, 22.775], [2.13, 8.609, 21.013], [4.067, 2.395, 15.362], [5.63, 6.085, 20.819], [2.153, 5.792, 18.678], [3.879, 2.243, 21.305], [9.129, 3.354, 21.016], [5.629, 4.827, 22.401], [7.376, 3.678, 22.831], [3.878, 7.494, 21.302], [0.34, 3.217, 17.328], [7.378, 8.926, 22.827], [3.911, 8.408, 17.415], [3.803, 2.003, 19.014], [0.38, 3.675, 22.831], [7.378, 7.145, 19.12], [5.63, 10.077, 22.404], [9.131, 8.605, 21.013], [0.376, 6.116, 22.78], [9.073, 0.52, 18.645], [3.877, 7.248, 19.184], [9.133, 6.078, 20.82], [2.09, 0.629, 18.836], [2.124, 6.082, 20.822], [3.88, 3.677, 22.83], [0.427, 4.674, 18.857], [0.21, 8.365, 17.414], [0.379, 7.489, 21.306], [9.195, 7.004, 17.103], [5.628, 5.829, 18.676], [0.532, 9.878, 18.788], [0.38, 8.925, 22.832], [7.379, 6.119, 22.772], [3.758, 9.937, 18.73], [2.129, 4.826, 22.404], [7.378, 2.241, 21.306], [0.336, 7.176, 19.166], [5.603, 9.787, 16.931], [0.38, 2.24, 21.305], [5.629, 3.36, 21.01], [0.353, 3.167, 15.129], [7.601, 3.638, 15.271], [2.184, 4.146, 17.13], [5.632, 0.834, 20.823], [9.129, 4.826, 22.404], [0.377, 0.866, 22.776], [1.91, 0.757, 14.267], [0.89, 9.47, 15.917], [2.582, 2.556, 14.023], [2.15, 7.33, 17.251], [5.59, 4.449, 16.891], [7.341, 7.481, 13.297], [5.694, 2.878, 11.687], [7.34, 8.37, 17.225], [7.148, 0.784, 14.93], [8.829, 5.686, 15.556], [0.071, 5.821, 14.839], [6.107, 4.876, 14.76], [9.192, 4.425, 17.142], [7.336, 4.645, 18.794], [3.258, 6.03, 13.02], [3.03, 9.766, 13.5], [2.244, 10.016, 11.742], [8.752, 2.057, 14.289]]}, "structure_after_r2SCAN": {"cell_angstrom": [10.5, 10.5, 28.0], "elements": "O Si O O O O O O O O O O O Si Si Si O O Si Si O O O O Si Si O Si Si O Si O Si O O O O Si O Si Si O O O Si O O O O O Si O O O O O O O Si O Si O Si O O Si Si Si Si O O O O Hf O O O Hf O O O Hf O O Hf O O Hf Hf O O Hf O O O O Hf O O O O Hf Hf O Hf O Hf Hf O Hf O O O Hf O O Hf O O Hf O O O Hf Hf O Hf O O O O Hf Hf O O Hf O O O O O Hf O O O Mg O O Mg O Y O Mg O Mg O O Mg Mg O Y", "tags": "10011000111011110011001000001110011011000111110101101001111000011100110012112122211122112221111112212122222121121222112122112111221221122111222111111111111111111", "positions_angstrom": [[5.749, 9.002, 13.148], [8.002, 7.991, 6.054], [7.133, 3.147, 7.425], [7.971, 6.518, 9.45], [2.564, 6.395, 11.135], [8.863, 3.274, 5.517], [6.727, 7.056, 5.667], [1.797, 2.548, 8.504], [8.782, 8.31, 12.57], [4.959, 5.193, 12.905], [3.779, 4.316, 10.515], [3.029, 1.208, 6.59], [0.625, 8.009, 11.325], [5.572, 10.254, 12.161], [0.652, 3.342, 11.29], [1.953, 0.346, 15.462], [7.755, 9.486, 5.392], [6.931, 1.698, 5.168], [5.12, 4.488, 11.425], [2.245, 8.104, 11.373], [6.109, 5.636, 7.8], [7.339, 0.576, 7.528], [10.127, 2.571, 10.344], [2.779, 5.827, 8.406], [5.842, 5.8, 6.213], [6.678, 1.872, 8.295], [9.803, 2.257, 7.973], [6.895, 0.259, 5.97], [4.443, 8.926, 9.513], [2.338, 4.263, 13.632], [0.765, 4.33, 14.045], [10.271, 7.116, 8.185], [10.006, 3.238, 6.654], [10.22, 10.442, 11.877], [4.521, 0.665, 13.103], [5.298, 10.439, 5.972], [6.093, 5.373, 10.509], [6.992, 2.17, 11.384], [10.113, 4.796, 7.1], [2.876, 5.554, 6.806], [8.895, 7.682, 8.843], [7.166, 2.105, 9.783], [8.107, 2.87, 12.244], [5.004, 9.904, 10.685], [9.756, 8.871, 11.48], [1.666, 2.036, 11.663], [8.03, 8.326, 7.639], [1.247, 4.465, 10.308], [1.516, 6.285, 6.221], [2.885, 7.924, 12.911], [1.129, 0.473, 11.237], [4.183, 9.732, 8.137], [6.886, 0.633, 11.892], [0.881, 2.665, 6.005], [4.234, 6.1, 6.082], [9.134, 8.819, 9.96], [7.238, 6.685, 14.843], [3.014, 8.376, 9.942], [2.595, 5.293, 9.958], [3.01, 3.944, 6.612], [10.464, 6.344, 6.761], [6.355, 4.455, 5.398], [4.367, 0.51, 7.175], [10.495, 3.859, 12.651], [0.866, 0.467, 9.614], [6.38, 6.33, 9.238], [2.219, 2.569, 6.924], [7.271, 3.165, 5.812], [0.395, 1.913, 9.065], [5.512, 7.699, 9.341], [9.401, 7.14, 5.755], [5.075, 1.674, 8.078], [7.285, 9.967, 18.664], [9.078, 10.143, 22.107], [1.956, 1.484, 16.67], [0.398, 2.042, 18.824], [5.578, 8.68, 20.713], [9.092, 5.877, 18.457], [2.078, 0.903, 20.527], [2.079, 3.428, 20.715], [7.329, 0.937, 22.482], [5.32, 0.767, 15.143], [3.866, 4.786, 18.572], [9.035, 9.636, 16.908], [7.327, 7.561, 21.003], [3.826, 6.188, 22.474], [3.392, 9.967, 15.494], [3.906, 3.269, 17.019], [2.079, 10.145, 22.108], [3.829, 8.995, 22.534], [9.076, 0.897, 20.524], [5.677, 0.543, 18.455], [7.343, 1.996, 18.852], [9.053, 1.947, 16.869], [5.695, 1.892, 16.942], [5.317, 7.165, 16.817], [7.378, 3.292, 17.074], [3.828, 0.937, 22.478], [2.078, 8.678, 20.716], [4.128, 2.47, 15.108], [5.579, 6.154, 20.522], [2.11, 5.867, 18.376], [3.828, 2.312, 21.008], [9.078, 3.423, 20.718], [5.578, 4.897, 22.104], [7.325, 3.747, 22.533], [3.827, 7.564, 21.005], [0.292, 3.291, 17.139], [7.327, 8.995, 22.53], [3.871, 8.472, 17.106], [3.738, 2.073, 18.76], [0.33, 3.744, 22.533], [7.335, 7.207, 18.771], [5.579, 10.146, 22.107], [9.08, 8.674, 20.715], [0.326, 6.185, 22.483], [9.012, 0.546, 18.355], [3.839, 7.325, 18.882], [9.082, 6.147, 20.522], [2.055, 0.674, 18.56], [2.072, 6.152, 20.524], [3.829, 3.747, 22.533], [0.392, 4.771, 18.634], [0.182, 8.462, 17.124], [0.328, 7.558, 21.008], [9.245, 7.041, 16.772], [5.569, 5.883, 18.382], [0.468, 9.959, 18.518], [0.329, 8.994, 22.535], [7.328, 6.188, 22.474], [3.709, 9.993, 18.431], [2.078, 4.896, 22.106], [7.327, 2.31, 21.008], [0.288, 7.279, 18.876], [5.59, 9.801, 16.658], [0.329, 2.309, 21.007], [5.578, 3.429, 20.713], [0.243, 3.123, 15.052], [7.613, 3.801, 15.052], [2.123, 4.268, 16.866], [5.581, 0.903, 20.526], [9.078, 4.895, 22.107], [0.326, 0.935, 22.479], [1.914, 0.903, 13.992], [0.897, 9.698, 15.742], [3.096, 2.36, 13.371], [2.107, 7.42, 16.94], [5.529, 4.489, 16.639], [7.176, 7.766, 13.259], [5.573, 2.956, 11.673], [7.312, 8.317, 16.779], [7.146, 0.914, 14.72], [8.916, 5.705, 15.242], [0.207, 5.713, 14.554], [6.1, 5.04, 14.659], [9.15, 4.482, 16.932], [7.276, 4.707, 18.535], [3.11, 5.986, 13.01], [3.083, 9.757, 13.409], [2.278, 9.941, 11.645], [8.77, 2.175, 14.1]]}, "run_times": ["melt and quench of 2 cells with the learned potential PET-MAD, 64 runs (161 atoms): 2,203 to 5,291 s each on 4 vCPUs (AMD EPYC, Intel Xeon).", "r²SCAN relaxation, 128 runs (161 atoms): 107 to 1,640 s each on 16 vCPUs (AMD EPYC, Intel Xeon).", "HSE06 single point, 4 runs (161 atoms): 355 to 599 s each on 16 vCPUs (AMD EPYC)."]}